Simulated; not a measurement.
{"formula": "TiCuGa2", "space_group": "P4/mmm", "property": "optical response and colour of a metal", "method": {"name": "r²SCAN", "program": "dft", "known_error": "In our tests on 21 metals, its reflectance near 633 nm missed the measured one by 4 percentage points in the median, but by 19 to 28 in copper, TiN and AuAl₂, and in an earlier test by 38 in VN."}, "notes": ["The spectrum is that of independent particles, without local fields or spin–orbit coupling. The free electrons' damping isn't calculated, but taken as 0.1 eV. The transitions between bands are smeared by 0.1 eV, and their lifetimes, which would smooth peaks and dips, are left out.", "A reflectance is a flat surface's at normal incidence, and the colour is that of its mirror reflection in daylight. They and ε are means over polarisations. The film is free-standing and has that mean ε, and the sunlight is AM1.5G. The sphere is far smaller than the wavelength, and a value for a range is a mean over photon energy. The dip is the lowest clear local minimum from 390 to 750 nm, and its place is only rough.", "r²SCAN puts the filled d bands of Cu too high, so any transitions from them begin too low, in a true metal by some tenths of an eV.", "The lowest plasmon is taken as the first energy at which ε₁ rises through zero with an ε₂ under 2, or under 5 if that zero is sharp. The strongest peak of energy loss can lie far higher. Over 8 eV ε₁ often grazes zero, so the plasmon can be many eV wide, and another zero could have counted. Its energy hasn't been tested against measurement."], "values": {"unscreened_plasma_energy_of_free_electrons_eV": 4.78, "least_unscreened_plasma_energy_over_polarisations_eV": 4.51, "polarisation_of_plasmon_and_onset": "along c", "lowest_plasmon_eV": 15.85, "interband_onset_eV": null, "reflectance_percent": {"450 nm": 49, "550 nm": 49, "633 nm": 46, "650 nm": 46}, "permittivity_at_633_nm": {"ε1": 7.6, "ε2": 17}, "dip_in_reflectance": {"wavelength_nm": 610, "reflectance_percent": 46}, "interband_ε2": {"0.5 eV": 23, "0.75 eV": 22, "1 eV": 22, "1.25 eV": 17, "1.5 eV": 16, "2 eV": 17, "3 eV": 13, "5 eV": 14}, "colour_CIELAB": {"L*": 75, "a*": -4, "b*": 0, "C*": 4}, "sunlight_absorbed_by_an_opaque_piece_percent": 48, "daylight_through_a_10_nm_film_percent": 23, "width_of_hyperbolic_range_eV": 0.0, "absorption_of_a_small_sphere_in_water_um2_per_um3": {"400 to 700 nm": 13, "700 to 1350 nm": 6.6}, "mean_interband_ε2_from_800_to_2500_nm": 20}, "structure": {"cell": {"a": 3.898, "c": 3.752}, "sites": [["Ti", "1a", 0, 0, 0], ["Cu", "1c", 0.5, 0.5, 0], ["Ga", "2e", 0, 0.5, 0.5]], "relaxed_in": "r²SCAN", "starting_structure": "a calculated one from the Open Quantum Materials Database"}, "ground_state": {"method": "r²SCAN", "program": "dft", "energy_above_hull_meV_per_atom": 0, "magnetic_order": "none"}, "notes_on_the_results": {"notes": ["The free electrons' plasma energy is 4.78 eV (4.5 across c and 5.3 along c). The plasmon is given for light polarised along c, where the crystal conducts best. That polarisation's ε₁ first rises through zero at 1.50 eV, but with an ε₂ of 15 that is too damped to count as a plasmon. The lowest zero that is sharp, or has little loss, is the plasmon at 15.85 eV.", "Up to 8 eV, the mean ε₂ of the transitions between bands has local peaks of 21 at 2.4 eV and 20 at 4.4 eV. For light polarised along c, the ε₂ of the transitions between bands is already over 1 at 0.3 eV, the lowest energy that is looked at, so no onset is given. A clear window, in which it stays under 1 just above the plasmon, is looked for only where the plasmon lies under 5 eV.", "At 633 nm, depending on the polarisation, it reflects 48% across c and 42% along c, a contrast of 5 points by the unrounded values.", "Between 0.5 and 5 eV, a small sphere of it in water absorbs with its most prominent peak at 3.08 eV, where its cross-section for each volume is 21 μm² per μm³ and ε is 1.6 + 13i for the polarisation that absorbs most. By 5 eV that cross-section has risen further, to 37. The sphere's plasmon needs ε₁ near −3.5 and a small ε₂.", "From 1.08 eV to 1.49 eV, ε₁ is negative for one polarisation and positive for another, and that is the widest of several such stretches. But to count as hyperbolic it has to be larger in size than ε₂ in both, and no such range is 0.05 eV wide. Within that stretch it comes nearest at 1.31 eV, where ε is 4.0 + 17i across c and −4.0 + 18i along c."]}, "run_times": {"this_property": ["r²SCAN single point with independent-particle optics (4 atoms, 1,008 k-points, 24 empty bands, k·p interpolation between the k-points): 8.3 min on 4 vCPUs (AMD EPYC)."]}}